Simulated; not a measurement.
{"material": "amorphous SiO₂/largely crystalline HfO₂ with an oxide layer of 50% Po and 50% Zr", "family": "dipole layers between amorphous silica and largely crystalline hafnia", "design": {"dopant": "Zr", "codopant": "Po", "share": 50}, "added_cations_1e14_per_cm2": {"Po": 3.63, "Zr": 3.63}, "method": "Learned potentials made this structure. NEP89 quenched the two films, and PET-MAD relaxed them, and then, with every mass set to 25 u, melted the middle of the stack at 5000 K, held it at 3200 K for 4.5 ps, cooled it to 1400 K in 9 ps and then to 100 K, and relaxed it. r²SCAN at 500 eV (PAW, Γ point, dipole correction) then relaxed it for up to 12 steps, towards 0.12 eV/Å. Atoms tagged 0 stayed where the potentials put them, and those tagged 2 moved as one body. The undoped stacks' and crystalline oxides' values were calculated beforehand in the DFT code, with the same PAW files. A threshold shift is the vacuum step of a blank, which is the same stack with a layer of HfO₂, less this stack's.", "check_against_measurements": "This method missed its check: for six elements, differences between mean shifts were 0.32 V off, where 0.25 was allowed and predicting no change gives 0.44. That supports a large change's direction, and not its size. The other quantities are unchecked. No measured shift was compared for Po. No measured shift was compared for Zr.", "limits": "There is no silicon channel, gate metal or fixed charge, and the layer was put at the interface by hand. The potentials have no explicit long-range electrostatics. PET-MAD's energies favour large dipoles more than r²SCAN's do, so it probably exaggerates differences between layers. The slab's free faces can set its gap. The melt's height is fixed by an assumed volume for each oxide, which the added thickness mostly repeats.", "note": "This is one small glass. Its step scatters from glass to glass by 0.6 to 1.2 V, depending on the layer, so only the mean of many is a prediction. A state's shares are as the DFT code divides it among the atoms, and another division would give other shares.", "zero_of_the_shifts": "The blank only adds HfO₂ to HfO₂, which should shift nothing, yet its vacuum step lies 0.26 ± 0.05 V from that of the stack with no layer, for an unknown cause. So the zero of these shifts is unsure by about that much, and those from the blank were mostly more negative than the measured ones.", "threshold_shift_of_all_cells_V": {"mean": -0.656, "standard_error": 0.065, "cells": 125, "mean_from_the_stack_with_no_layer": -0.385}, "r2SCAN": {"vacuum_step_hafnia_less_silica_eV": -1.007, "slab_gap_eV": 2.676, "highest_filled_state_shares": {"Si": 0.0, "O": 0.95, "Hf": 0.04, "Zr": 0.0, "Po": 0.0}, "lowest_empty_state_shares": {"Si": 0.03, "O": 0.45, "Hf": 0.0, "Zr": 0.0, "Po": 0.52}, "threshold_shift_V": -0.859, "largest_force_left_eV_per_angstrom": 0.134, "dopants": {"Po": {"effective_coordination_number": 3.32, "oxygen_bond_angstrom": 2.048, "share_of_its_oxygens_on_Si": 0.85, "share_of_its_oxygens_on_Hf": 0.0}, "Zr": {"effective_coordination_number": 5.36, "oxygen_bond_angstrom": 2.087, "share_of_its_oxygens_on_Si": 0.36, "share_of_its_oxygens_on_Hf": 0.68}}, "Si_O_Si_bridges": 38, "oxygens_on_one_Si": 20, "O_O_bonds": 0}, "structure_from_the_learned_potentials": {"cell_angstrom": [10.5, 10.5, 30.0], "elements": "Si O O O O Si O Si O O O O O O O O Si O O O O Si Si O Si Si Si Si O O O O O O O O O Si O O O Si Si O O O Si O Si Si Si Si O O Si O O O O O O O Si Si O O Si Si O Si O O O O O O O Hf O O O O O O Hf Hf Hf Hf Hf Hf Hf O O Hf Hf Hf Hf Hf Hf Hf Hf Hf Hf O O O O O Hf O O O Hf O O Hf O O O O O O O O O O O O O Hf O O Hf O O O O O Hf O O O O O O O O O Zr Po O O O O O Po O Po O O O Zr O Po Zr O Zr O", "tags": "000001100110010111111111100010001000000110111110011101001001010011111110221112121112121112222121111112212212211121221112221222122211222211122112111111111111111111111111", "positions_angstrom": [[9.438, 1.567, 7.634], [3.667, 6.087, 7.794], [10.252, 8.343, 6.014], [7.912, 2.169, 7.787], [0.241, 3.894, 8.915], [0.847, 9.433, 11.135], [8.584, 0.076, 14.669], [0.986, 3.529, 7.542], [6.335, 0.138, 7.549], [6.222, 3.117, 11.85], [5.682, 9.072, 10.989], [3.45, 8.221, 9.317], [4.907, 9.695, 5.657], [10.355, 2.567, 11.509], [9.073, 8.654, 8.513], [8.565, 4.391, 10.62], [1.456, 5.405, 12.541], [6.588, 0.142, 12.928], [0.487, 5.292, 11.252], [4.614, 0.952, 11.466], [4.249, 9.384, 13.166], [6.359, 7.609, 10.904], [7.032, 10.123, 14.398], [2.911, 6.132, 12.051], [10.016, 4.893, 9.998], [6.342, 1.71, 7.904], [2.511, 9.424, 8.727], [1.383, 8.343, 6.217], [0.892, 6.148, 13.847], [2.467, 2.821, 7.664], [5.47, 8.047, 7.597], [5.261, 2.635, 7.088], [5.909, 0.267, 15.416], [9.355, 0.16, 6.854], [1.267, 4.969, 6.868], [10.402, 2.577, 6.778], [9.43, 6.233, 9.254], [3.481, 10.419, 6.069], [10.253, 1.352, 9.028], [1.815, 10.098, 9.996], [5.521, 6.709, 9.814], [2.72, 5.62, 6.547], [7.104, 7.073, 13.798], [8.188, 1.562, 10.839], [5.832, 1.972, 9.413], [6.323, 6.855, 12.358], [5.394, 6.105, 16.043], [7.583, 8.795, 6.268], [6.082, 9.27, 6.733], [5.216, 2.32, 10.833], [5.237, 10.119, 12.141], [9.286, 7.726, 9.789], [2.229, 6.995, 5.783], [1.633, 9.302, 12.509], [9.071, 9.065, 6.924], [2.196, 9.582, 5.498], [1.329, 6.362, 17.3], [1.453, 8.596, 7.823], [3.56, 4.339, 5.881], [7.93, 7.829, 10.647], [3.37, 10.364, 7.709], [0.138, 8.072, 10.62], [4.518, 7.212, 8.606], [3.714, 2.834, 6.567], [10.121, 10.448, 11.309], [6.52, 2.846, 15.062], [2.285, 2.07, 15.634], [5.388, 1.837, 15.563], [2.17, 3.952, 12.963], [9.814, 1.346, 10.597], [3.995, 3.451, 10.836], [3.457, 1.497, 5.638], [0.258, 9.785, 22.475], [3.762, 2.011, 22.683], [3.785, 1.19, 19.114], [2.353, 1.352, 17.102], [5.464, 3.469, 20.712], [7.26, 0.539, 24.064], [3.72, 6.465, 18.683], [7.256, 9.785, 22.477], [3.104, 9.568, 15.626], [5.455, 8.595, 20.836], [1.824, 5.907, 20.291], [5.508, 6.946, 24.495], [7.277, 4.877, 20.274], [3.76, 0.537, 24.062], [9.059, 2.074, 19.035], [7.253, 10.045, 20.397], [1.936, 7.546, 18.975], [2.009, 8.376, 22.96], [9.009, 3.129, 22.979], [9.007, 4.503, 24.449], [2.01, 1.689, 24.499], [0.218, 9.991, 20.374], [5.509, 8.376, 22.959], [1.904, 2.052, 19.146], [7.57, 3.753, 16.597], [5.627, 2.068, 19.24], [8.892, 7.533, 18.838], [3.702, 4.919, 20.32], [3.801, 10.019, 20.367], [7.258, 5.795, 24.074], [3.758, 5.796, 24.073], [7.278, 1.012, 18.951], [9.008, 6.945, 24.495], [5.507, 9.75, 24.426], [5.189, 1.837, 17.174], [2.007, 4.503, 24.448], [5.51, 3.128, 22.98], [8.967, 4.967, 15.993], [5.544, 7.474, 16.861], [2.053, 3.368, 20.854], [0.258, 5.795, 24.072], [5.088, 9.567, 18.622], [3.757, 4.536, 22.494], [0.26, 0.539, 24.063], [9.048, 0.636, 20.609], [0.18, 8.524, 18.928], [8.973, 8.602, 20.838], [0.258, 4.537, 22.493], [5.508, 4.504, 24.448], [7.259, 4.538, 22.493], [1.931, 0.634, 20.626], [0.259, 2.014, 22.684], [9.012, 9.748, 24.428], [2.007, 6.945, 24.493], [2.115, 8.564, 20.831], [3.759, 7.259, 22.678], [0.258, 7.259, 22.676], [9.009, 8.374, 22.96], [0.295, 3.412, 18.862], [7.306, 3.545, 18.73], [2.011, 3.128, 22.979], [9.01, 1.688, 24.501], [7.258, 7.258, 22.677], [7.261, 2.013, 22.685], [9.203, 7.692, 16.841], [3.299, 3.818, 18.644], [0.253, 4.616, 20.438], [5.512, 1.688, 24.502], [2.01, 9.75, 24.428], [8.956, 3.399, 20.805], [5.546, 0.706, 20.781], [3.754, 9.784, 22.475], [6.33, 5.993, 14.714], [2.002, 3.629, 15.912], [7.27, 6.244, 18.738], [5.711, 4.771, 16.898], [5.65, 7.495, 18.909], [2.626, 8.415, 14.047], [3.833, 1.952, 14.961], [9.257, 5.894, 20.104], [7.394, 8.778, 18.832], [5.488, 5.931, 20.443], [0.525, 8.739, 14.989], [4.108, 4.517, 12.597], [3.829, 5.964, 15.536], [10.274, 10.428, 15.879], [0.219, 0.852, 18.744], [8.676, 6.804, 13.834], [2.714, 9.316, 18.477], [2.802, 5.066, 17.029], [6.838, 8.536, 14.422], [8.349, 3.108, 12.158], [9.944, 6.587, 15.391], [8.782, 2.216, 17.017], [3.948, 10.373, 17.234], [1.057, 1.257, 14.857]]}, "structure_after_r2SCAN": {"cell_angstrom": [10.5, 10.5, 30.0], "elements": "Si O O O O Si O Si O O O O O O O O Si O O O O Si Si O Si Si Si Si O O O O O O O O O Si O O O Si Si O O O Si O Si Si Si Si O O Si O O O O O O O Si Si O O Si Si O Si O O O O O O O Hf O O O O O O Hf Hf Hf Hf Hf Hf Hf O O Hf Hf Hf Hf Hf Hf Hf Hf Hf Hf O O O O O Hf O O O Hf O O Hf O O O O O O O O O O O O O Hf O O Hf O O O O O Hf O O O O O O O O O Zr Po O O O O O Po O Po O O O Zr O Po Zr O Zr O", "tags": "000001100110010111111111100010001000000110111110011101001001010011111110221112121112121112222121111112212212211121221112221222122211222211122112111111111111111111111111", "positions_angstrom": [[9.438, 1.567, 7.634], [3.667, 6.087, 7.794], [10.252, 8.343, 6.014], [7.912, 2.169, 7.787], [0.241, 3.894, 8.915], [0.833, 9.431, 11.117], [8.523, -0.181, 14.635], [0.986, 3.529, 7.542], [6.335, 0.138, 7.549], [6.181, 3.001, 11.87], [5.688, 8.959, 10.869], [3.45, 8.221, 9.317], [4.907, 9.695, 5.657], [10.3, 2.548, 11.525], [9.073, 8.654, 8.513], [8.498, 4.328, 10.54], [1.383, 5.193, 12.507], [6.572, -0.102, 12.86], [0.407, 5.208, 11.237], [4.613, 0.816, 11.454], [4.235, 9.098, 13.025], [6.367, 7.498, 10.854], [6.99, 9.86, 14.327], [2.858, 5.929, 12.056], [9.956, 4.865, 9.965], [6.342, 1.71, 7.904], [2.511, 9.424, 8.727], [1.383, 8.343, 6.217], [0.822, 5.903, 13.815], [2.467, 2.821, 7.664], [5.47, 8.047, 7.597], [5.261, 2.635, 7.088], [5.819, -0.007, 15.297], [9.355, 0.16, 6.854], [1.267, 4.969, 6.868], [10.402, 2.577, 6.778], [9.43, 6.233, 9.254], [3.481, 10.419, 6.069], [10.253, 1.352, 9.028], [1.816, 10.101, 9.992], [5.53, 6.624, 9.75], [2.72, 5.62, 6.547], [7.06, 6.808, 13.716], [8.158, 1.522, 10.814], [5.811, 1.931, 9.41], [6.278, 6.689, 12.269], [5.1, 5.906, 15.792], [7.583, 8.795, 6.268], [6.082, 9.27, 6.733], [5.186, 2.205, 10.839], [5.21, 9.936, 12.066], [9.287, 7.72, 9.787], [2.229, 6.995, 5.783], [1.591, 9.307, 12.506], [9.071, 9.065, 6.924], [2.196, 9.582, 5.498], [1.146, 5.982, 17.021], [1.453, 8.596, 7.823], [3.56, 4.339, 5.881], [7.941, 7.769, 10.66], [3.37, 10.364, 7.709], [0.144, 8.06, 10.604], [4.518, 7.212, 8.606], [3.714, 2.834, 6.567], [10.098, 10.428, 11.289], [6.247, 2.635, 14.943], [2.114, 1.738, 15.419], [5.197, 1.522, 15.411], [2.08, 3.726, 12.892], [9.79, 1.329, 10.593], [3.946, 3.309, 10.869], [3.457, 1.497, 5.638], [-0.053, 9.395, 22.254], [3.451, 1.621, 22.462], [3.481, 0.824, 18.914], [2.083, 0.999, 16.882], [5.124, 3.108, 20.54], [6.95, 0.148, 23.843], [3.447, 6.114, 18.485], [6.946, 9.394, 22.256], [2.936, 9.329, 15.4], [5.143, 8.206, 20.61], [1.511, 5.536, 20.043], [5.198, 6.555, 24.274], [6.981, 4.54, 20.093], [3.449, 0.147, 23.842], [8.752, 1.73, 18.842], [6.937, 9.685, 20.181], [1.662, 7.184, 18.749], [1.698, 7.986, 22.739], [8.699, 2.739, 22.758], [8.696, 4.113, 24.228], [1.699, 1.298, 24.278], [-0.091, 9.622, 20.16], [5.198, 7.985, 22.738], [1.602, 1.696, 18.93], [7.251, 3.551, 16.503], [5.311, 1.714, 19.085], [8.603, 7.171, 18.652], [3.409, 4.553, 20.128], [3.493, 9.651, 20.168], [6.947, 5.405, 23.853], [3.448, 5.406, 23.853], [6.969, 0.676, 18.765], [8.697, 6.554, 24.274], [5.197, 9.36, 24.206], [4.91, 1.516, 17.004], [1.696, 4.113, 24.227], [5.199, 2.737, 22.759], [8.734, 4.689, 15.942], [5.201, 7.257, 16.639], [1.748, 2.998, 20.627], [-0.052, 5.404, 23.852], [4.848, 9.251, 18.459], [3.446, 4.145, 22.274], [-0.051, 0.148, 23.842], [8.744, 0.262, 20.396], [-0.092, 8.153, 18.719], [8.677, 8.222, 20.604], [-0.053, 4.146, 22.272], [5.198, 4.113, 24.227], [6.948, 4.147, 22.272], [1.614, 0.265, 20.392], [-0.052, 1.624, 22.463], [8.701, 9.358, 24.207], [1.697, 6.554, 24.272], [1.833, 8.189, 20.595], [3.448, 6.869, 22.457], [-0.053, 6.868, 22.455], [8.698, 7.984, 22.739], [-0.005, 3.048, 18.654], [6.889, 3.23, 18.565], [1.7, 2.737, 22.759], [8.699, 1.297, 24.28], [6.948, 6.868, 22.456], [6.95, 1.623, 22.464], [9.005, 7.397, 16.674], [3.04, 3.463, 18.44], [-0.04, 4.251, 20.229], [5.201, 1.298, 24.281], [1.699, 9.36, 24.207], [8.643, 3.031, 20.572], [5.234, 0.338, 20.601], [3.443, 9.394, 22.254], [6.193, 5.741, 14.596], [1.904, 3.308, 15.703], [6.979, 5.872, 18.472], [5.188, 4.55, 16.691], [5.367, 7.14, 18.705], [2.554, 8.165, 13.853], [3.662, 1.595, 14.759], [8.947, 5.519, 19.897], [7.107, 8.406, 18.625], [5.205, 5.572, 20.223], [0.415, 8.399, 14.856], [3.998, 4.313, 12.632], [3.582, 5.771, 15.156], [10.24, 10.077, 15.725], [-0.102, 0.491, 18.505], [8.596, 6.403, 13.731], [2.462, 8.934, 18.224], [2.725, 4.743, 16.798], [6.845, 8.267, 14.363], [8.288, 3.079, 12.09], [9.855, 6.236, 15.362], [8.411, 2.023, 16.866], [3.732, 10.045, 17.065], [0.876, 0.965, 14.637]]}, "run_times": ["melt and quench of 2 cells with the learned potential PET-MAD, 64 runs (168 atoms): 2,238 to 5,325 s each on 4 vCPUs (AMD EPYC, Intel Xeon).", "r²SCAN relaxation, 127 runs (168 atoms): 553 to 5,381 s each on 16 vCPUs (AMD EPYC, Intel Xeon).", "HSE06 single point, 4 runs (168 atoms): 785 to 1,457 s each on 16 vCPUs (AMD EPYC, Intel Xeon)."]}